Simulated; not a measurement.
{"formula": "BaEu2ZnO5", "space_group": "Pnma", "property": "effective masses", "method": {"name": "r²SCAN without spin–orbit coupling or phonons, as the bare bands' conductivity masses, averaged over each edge's carriers at 300 K", "program": "The DFT code and BoltzTraP2 26.3.1"}, "notes": ["A carrier's mass is the harmonic mean over directions.", "The distance to the next band is the least at one k-point, among the states within 0.1 eV of the edge.", "A density-of-states mass is that of one band with both spins which would hold as many carriers.", "Spin–orbit coupling on its heavy atoms can change the masses markedly.", "The moments are held in their order, which a real crystal may have lost at 300 K. Another order, even of nearly the same energy, can halve or double a heavy mass.", "Values are capped at 50 mₑ. A heavier mass is only rough, and the interpolation's noise can make it far too light.", "Coordinates of k are in the reciprocal axes of the conventional cell.", "The remaining notes are on the crystal's structure and ground state.", "r²SCAN puts Eu's filled 4f levels too high, which narrows the gap of a compound of divalent Eu or closes it, and its volume can be 5% too small. It also binds trivalent Eu too weakly, by about 0.6 eV for each Eu atom beyond its usual error, in our test against measurement.", "Beside the open 4f shell of trivalent Ce, Eu or Yb, the gap in r²SCAN usually opens at the 4f levels, and was 4 to 8 times too narrow in our tests on five oxides.", "r²SCAN can choose the wrong magnetic order, or give one to a crystal that really has none."], "caution": "Some of these results are doubtful; see the notes after them.", "values": {"electron_mass_mₑ": 10, "electron_masses_by_direction_mₑ": {"along c": 5.2, "along b": 13, "along a": 34}, "electron_density_of_states_mass_mₑ": 8.2, "effective_density_of_conduction_states_at_300_K_per_cm3": 5.8e+20, "conduction_bottom_at": "near k = (0, 0.19, 0)", "distance_to_the_next_conduction_band_of_its_spin_eV": 0.0, "distance_to_the_conduction_bottom_of_the_other_spin_eV": 3.25, "hole_mass_mₑ": 2.7, "hole_masses_by_direction_mₑ": {"along a": 1.4, "along b": 2.6, "along c": "over 50"}, "hole_density_of_states_mass_mₑ": 4.6, "effective_density_of_valence_states_at_300_K_per_cm3": 2.5e+20, "valence_top_at": "zone-boundary point k = (0, 0.5, 0)", "distance_to_the_next_valence_band_of_its_spin_eV": 0.0, "distance_to_the_valence_top_of_the_other_spin_eV": 0.4}, "structure": {"cell": {"a": 12.522, "b": 5.778, "c": 7.2}, "sites": [["Ba", "4c", 0.0998, 0.25, 0.073], ["Eu", "4c", 0.2092, 0.25, 0.6166], ["Eu", "4c", 0.4263, 0.25, 0.895], ["Zn", "4c", 0.3506, 0.25, 0.3052], ["O", "4c", 0.4017, 0.25, 0.5651], ["O", "8d", 0.0655, 0.5052, 0.6688], ["O", "8d", 0.2253, 0.004, 0.353]], "relaxed_in": "r²SCAN", "starting_structure": "a measured one from the Crystallography Open Database"}, "ground_state": {"method": "r²SCAN", "program": "dft", "energy_above_hull_meV_per_atom": 1, "magnetic_order": "ferromagnetic"}, "notes_on_the_results": {"notes": ["Holes, whose edge lies at the zone-boundary point k = (0, 0.5, 0): 1.42 mₑ along a, 2.64 along b and 66 along c, with a harmonic mean of 2.73. Their density-of-states mass, that of one band with both spins which would hold as many carriers as all their valleys do, is 4.61 mₑ. Two bands of one spin meet at the edge, to within 5 meV. The other spin's edge lies about 0.40 eV lower.", "HSE06 puts the conduction bottom at Γ, so the electrons' masses may differ from these.", "HSE06 puts the valence top at Γ, so the holes' masses may differ from these.", "The gap of these bands, 0.25 eV, is well under HSE06's, 2.96, so their edges may be other states than the real ones, or have other shapes.", "The remaining notes are on the crystal's structure and ground state.", "Its Eu has a moment of about 6 μB, which marks it as trivalent, or nearly so. The real trivalent ion has no moment in its ground state, since its orbital moment, which is left out here, cancels its spin. r²SCAN also puts its one empty majority-spin 4f level at or just above the Fermi level, which closes any real gap or makes it far too narrow."], "on_the_method": {"known_error": "We have no test on magnets or on bands as narrow as its electrons', whose masses depend strongly on the functional, and whose real carriers often hop as small polarons."}}, "run_times": {"this_property": ["r²SCAN single point with band energies, 10 runs (36 atoms, 96 k-points, spin-polarised): from 45 s (bands at 1 k-point) to 3.1 min (bands at 160 k-points) on 16 vCPUs (AMD EPYC), summing to 21 min.", "BoltzTraP2, band interpolation and Boltzmann transport (36 atoms, 22 bands, 511 irreducible k-points): 18 s on 4 vCPUs (AMD EPYC).", "Together these used 5.7 vCPU-hours."]}}